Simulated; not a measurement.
{"formula": "Na7Al3O8", "space_group": "P-1", "property": "Bader charges", "method": {"name": "r²SCAN, with Bader's analysis of the density", "program": "our DFT code", "known_error": "In our tests on over 100 crystals, our DFT code's and VASP's mean charges of an element differed by 0.01 e in the median, and by about 0.3 e at most, in perchlorates, where our DFT code's match a calculation with all the electrons."}, "notes": ["Sites are numbered by element in the order of the structure's list, and are given only where an element's atoms differ by 0.05 e or more.", "A Bader charge is not an oxidation state: in a salt it's usually smaller, and in an alloy it also counts how the atoms share the space.", "Our own script averages the atoms' charges, and gives any maximum of the density on a bond between two like atoms of a non-metal or metalloid to those atoms.", "The remaining notes are on the crystal's structure and ground state.", "The gap in r²SCAN is typically 20 to 30% too narrow, by our tests."], "structure": {"cell": {"a": 5.837, "b": 7.928, "c": 11.265, "alpha": 69.42, "beta": 89.61, "gamma": 70.98}, "sites": [["Na", "2i", 0.0268, 0.209, 0.2285], ["Na", "2i", 0.0507, 0.1925, 0.7387], ["Na", "2i", 0.1264, 0.5879, 0.0564], ["Na", "2i", 0.16, 0.5978, 0.5498], ["Na", "2i", 0.2243, 0.0187, 0.0507], ["Na", "2i", 0.2436, 0.9898, 0.5561], ["Na", "2i", 0.3504, 0.4002, 0.8318], ["Al", "2i", 0.3337, 0.404, 0.3418], ["Al", "2i", 0.4324, 0.8004, 0.3633], ["Al", "2i", 0.4576, 0.8247, 0.8551], ["O", "2i", 0.0345, 0.4901, 0.2694], ["O", "2i", 0.14, 0.9072, 0.3947], ["O", "2i", 0.1774, 0.8671, 0.9179], ["O", "2i", 0.279, 0.3011, 0.0353], ["O", "2i", 0.3433, 0.2652, 0.5063], ["O", "2i", 0.4321, 0.5939, 0.3374], ["O", "2i", 0.4496, 0.7181, 0.7389], ["O", "2i", 0.477, 0.0596, 0.7749]], "relaxed_in": "r²SCAN", "starting_structure": "a measured one from the Crystallography Open Database"}, "values": {"mean_charges_e": {"Na": 0.86, "Al": 2.54, "O": -1.7}, "charges_of_unlike_sites_e": {"O1": -1.68, "O2": -1.68, "O3": -1.68, "O4": -1.68, "O5": -1.73, "O6": -1.73, "O7": -1.73, "O8": -1.73}, "mean_basin_volumes_Å3": {"Na": 8.9, "Al": 3.6, "O": 19.5}}, "ground_state": {"method": "r²SCAN", "program": "our DFT code", "energy_above_hull_meV_per_atom": 0, "magnetic_order": "none"}, "run_times": {"this_property": ["Our DFT code, r²SCAN single point with Bader charges (36 atoms, 100 k-points): 19 s on 16 vCPUs (AMD EPYC)."]}}